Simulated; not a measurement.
{"formula": "MgCu2Zn3", "space_group": "Cmcm", "property": "Bader charges", "method": {"name": "r²SCAN, with Bader's analysis of the density", "program": "our DFT code", "known_error": "In our tests on over 100 crystals, our DFT code's and VASP's mean charges of an element differed by 0.01 e in the median, and by about 0.3 e at most, in perchlorates, where our DFT code's match a calculation with all the electrons."}, "notes": ["Sites are numbered by element in the order of the structure's list, and are given only where an element's atoms differ by 0.05 e or more.", "A Bader charge is not an oxidation state: in a salt it's usually smaller, and in an alloy it also counts how the atoms share the space.", "Our own script averages the atoms' charges, and gives any maximum of the density on a bond between two like atoms of a non-metal or metalloid to those atoms.", "Electrons between the atoms, as in an electride, count as an atom's unless the density has a maximum there."], "values": {"mean_charges_e": {"Mg": 1.54, "Cu": -0.66, "Zn": -0.07}, "charges_of_unlike_sites_e": {"Zn1": -0.01, "Zn2": -0.1}, "mean_basin_volumes_Å3": {"Mg": 7.0, "Cu": 16.5, "Zn": 16.7}}, "structure": {"cell": {"a": 8.681, "b": 8.251, "c": 5.027}, "sites": [["Mg", "4c", 0, 0.1208, 0.25], ["Cu", "8e", 0.2529, 0, 0], ["Zn", "4c", 0, 0.492, 0.25], ["Zn", "8g", 0.1759, 0.756, 0.25]], "relaxed_in": "r²SCAN", "starting_structure": "a calculated one from the Alexandria database"}, "ground_state": {"method": "r²SCAN", "program": "our DFT code", "energy_above_hull_meV_per_atom": 111, "magnetic_order": "none"}, "run_times": {"this_property": ["Our DFT code, r²SCAN single point with Bader charges (12 atoms, 448 k-points): 81 s on 4 vCPUs (Intel Xeon)."]}}